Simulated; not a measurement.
{"formula": "La2Rh5B4", "space_group": "Fmmm", "property": "electric field gradients and quadrupole couplings", "method": {"name": "r²SCAN", "program": "dft", "known_error": "In our tests on 74 crystals, 83 quadrupole couplings of various elements lay typically 10% from the measured ones, and within 25% four times in five, though small ones can be far off."}, "notes": ["The gradients are for atoms at rest. Vzz is the tensor's principal value of largest size. A coupling is the size of eQVzz/h, for the isotope's tabulated quadrupole moment Q (Stone, IAEA, INDC(NDS)-0833, 2021). A site's number counts its element's sites in the structure's order."], "caution": "Some of these results are doubtful; see the notes after them.", "structure": {"cell": {"a": 5.52, "b": 10.048, "c": 11.31}, "sites": [["La", "8i", 0, 0, 0.3571], ["Rh", "4a", 0, 0, 0], ["Rh", "8e", 0.25, 0.25, 0], ["Rh", "8f", 0.25, 0.25, 0.25], ["B", "16m", 0, 0.1626, 0.1293]], "relaxed_in": "r²SCAN", "starting_structure": "a measured one from the Crystallography Open Database"}, "values": {"sites": {"La": {"Vzz_1e21_V_per_m2": -21.1, "asymmetry": 0.96, "isotope": "139La", "quadrupole_coupling_size_MHz": 105, "highest_NQR_line_MHz": 20.3}, "Rh1": {"Vzz_1e21_V_per_m2": 5.53, "asymmetry": 0.97}, "Rh2": {"Vzz_1e21_V_per_m2": 4.92, "asymmetry": 0.34}, "Rh3": {"Vzz_1e21_V_per_m2": 5.43, "asymmetry": 0.19}, "B": {"Vzz_1e21_V_per_m2": 0.53, "asymmetry": 0.67, "Vzz_axis": "at 83° to its shortest bond (to Rh)", "isotope": "11B", "quadrupole_coupling_size_MHz": 0.521, "highest_NQR_line_MHz": 0.28}}}, "ground_state": {"method": "r²SCAN", "program": "dft", "energy_above_hull_meV_per_atom": 0, "magnetic_order": "none"}, "notes_on_the_results": {"notes": ["By Löwdin's projections, B's p orbital along the axis of Vzz holds 0.80 electrons, and the two across it 0.85 each on average. These counts move charge from anions to cations, so they compare only between sites with like neighbours, and to about 0.03 electron. So small an imbalance says little about the gradient.", "At La, Rh1, Rh2 and Rh3, a coarser mesh of k-points may change the gradient by up to a quarter, or by 0.04 × 10²¹ V/m² where it is small.", "Where the asymmetry is near 1, Vzz's sign and axis say little."]}, "run_times": {"this_property": ["r²SCAN single point with electric field gradients (11 atoms, 1,372 k-points): 12 s on 16 vCPUs (AMD EPYC).", "r²SCAN single point with electric field gradients (11 atoms, 640 k-points): 14 s on 4 vCPUs (AMD EPYC).", "r²SCAN single point (11 atoms, 640 k-points): 25 s on 4 vCPUs (AMD EPYC).", "Together these used 5.8 vCPU-minutes."]}}